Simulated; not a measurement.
{"formula": "Zr4W2Ga3C3", "space_group": "C2/c", "property": "relaxed structure and formation energy", "method": {"name": "r²SCAN", "program": "dft", "known_error": "On alloys and other crystals with few anions or none in our tests, it missed measured formation enthalpies by 0.05 eV per atom and volumes by 1.5% on average. Its competing phases and elements may have used any of our builds. Put on one zero, their energies agreed within 0.13 meV per atom in nine of ten, but about one magnetic run in fifty ended in another state."}, "notes": ["A learned potential took the relaxation's first steps, and DFT finished it. No distortion of lower symmetry was looked for, except any that an order of spins or orbitals brings, so the crystal may be unstable against one.", "The values with spin–orbit coupling rest on a further run, with no atom moved. All the others leave it out.", "The hull is built from a list of measured and predicted phases of these elements, in the same method. Most of those were relaxed by a learned potential and then loosely by DFT, which in a few left the potential's cell as it was.", "In our tests the cohesive energies of 22 transition metals missed by 0.4 eV per atom on average, and a compound carries its elements' errors in proportion.", "The states at the Fermi level are averaged over about 0.1 eV.", "A label such as Zr1 counts that element's sites, in the structure's order.", "The formation energy is relative to ω-Zr (lower in r²SCAN than its usual form), bcc W, α-Ga and graphite.", "Our list of phases has no other structure of this formula, so none was compared."], "values": {"formation_energy_eV_per_atom": -0.652, "energy_above_hull_meV_per_atom": 22, "cohesive_energy_eV_per_atom": 6.49, "band_gap_eV": 0.0, "states_at_fermi_level_per_eV_per_atom": 0.3, "unenhanced_sommerfeld_coefficient_mJ_per_K2_per_mol_of_atoms": 0.7, "density_g_per_cm3": 8.88, "volume_Å3_per_atom": 15.24, "magnetic_order": "none", "formation_energy_with_spin_orbit_eV_per_atom": -0.646, "band_gap_with_spin_orbit_eV": 0.0, "states_at_fermi_level_with_spin_orbit_per_eV_per_atom": 0.3, "dimensions_of_bonding": 3, "is_polar": false, "nearest_neighbours_Å": {"W–C": 2.1, "Zr–C": 2.29, "Ga–Ga": 2.67}, "neighbours": {"Zr1 and Zr2": "3 C at 2.29 to 2.31 Å, 3 Ga at 2.88 to 2.91 Å, 4 W at 3.04 to 3.30 Å and 5 Zr at 3.19 to 3.28 Å", "W": "3 C (1 at 2.10 and 2 at 2.14 Å), 3 Ga (1 at 2.77, 1 at 2.78 and 1 at 2.79 Å), 1 W at 2.91 Å and 8 Zr at 3.04 to 3.30 Å", "Ga1 and Ga2": "2 Ga at 2.67 to 2.69 Å, 2 W at 2.77 to 2.79 Å and 4 Zr at 2.88 to 2.91 Å", "C1": "2 W at 2.10 Å and 4 Zr (2 at 2.30 and 2 at 2.31 Å) [CW₂Zr₄ octahedron]", "C2": "2 W at 2.14 Å and 4 Zr (1 at 2.29 and 3 at 2.30 Å) [CW₂Zr₄ octahedron, angles 86 to 96°]"}, "lowest_mixture_of_other_formulas": [{"formula": "ZrC", "space_group": "Fm-3m", "share_of_atoms": 0.5, "formation_energy_eV_per_atom": -1.003, "structure_is_from": "the Materials Project"}, {"formula": "ZrGa3", "space_group": "I4/mmm", "share_of_atoms": 0.333, "formation_energy_eV_per_atom": -0.521, "structure_is_from": "the Materials Project"}, {"formula": "W", "share_of_atoms": 0.167}], "energy_above_that_mixture_meV_per_atom": 22}, "structure": {"cell": {"a": 9.664, "b": 5.593, "c": 13.923, "beta": 103.58}, "sites": [["Zr", "8f", 0.1164, 0.0781, 0.0982], ["Zr", "8f", 0.2141, 0.087, 0.4017], ["W", "8f", 0.0614, 0.4127, 0.9208], ["Ga", "4e", 0, 0.8592, 0.25], ["Ga", "8f", 0.1384, 0.4469, 0.2481], ["C", "4c", 0.25, 0.25, 0], ["C", "8f", 0.0809, 0.2568, 0.5001]], "relaxed_in": "r²SCAN", "before_relaxation": {"source": "a calculated one from the Open Quantum Materials Database", "space_group": "C2/c", "cell": {"a": 9.677, "b": 5.609, "c": 14.058, "beta": 103.45}, "sites": [["Zr", "8f", 0.116, 0.0777, 0.0974], ["Zr", "8f", 0.2144, 0.0865, 0.4026], ["W", "8f", 0.0612, 0.4132, 0.9207], ["Ga", "4e", 0, 0.8603, 0.25], ["Ga", "8f", 0.1411, 0.4409, 0.2482], ["C", "4c", 0.25, 0.25, 0], ["C", "8f", 0.0807, 0.2574, 0.5001]]}}, "notes_on_the_results": {"notes": ["Through its 3 C, each Zr shares edges with 2 Zr and 1 W, and corners with 5 Zr (Zr–C–Zr 88 to 180°) and 4 W. Through its 3 C, W shares edges with 2 Zr and 1 W, and corners with 8 Zr and 1 W (W–C–W 180°). That count leaves out Ga.", "No lower state came from starting with parallel spins."]}, "run_times": {"relaxation_and_ground_state": ["The learned potential PET-MAD, first guess at the structure, which DFT may not use (24 atoms): 18 s on 4 vCPUs (AMD EPYC).", "r²SCAN single point, 5 runs (24 atoms): from 10 s (30 k-points, spin-polarised) to 43 s (240 k-points) on 16 vCPUs, summing to 1.8 min.", "r²SCAN relaxation (24 atoms, 120 k-points, 5 steps): 22 s on 16 vCPUs (AMD EPYC).", "r²SCAN single point with band energies (24 atoms, 144 k-points, bands at 164 k-points): 43 s on 16 vCPUs (AMD EPYC).", "r²SCAN single point with density of states (24 atoms, 54 k-points, 432-point k-mesh for the density of states): 31 s on 16 vCPUs (Intel Xeon).", "r²SCAN+SOC single point with density of states (24 atoms, 54 k-points, 432-point k-mesh for the density of states): 1.9 min on 16 vCPUs (Intel Xeon).", "Together these used 87 vCPU-minutes."]}}